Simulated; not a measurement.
{"material": "amorphous Al₄₅Si₂₅Ge₁₉La₁₁ oxide", "family": "silicate glasses and oxynitrides", "design": {"base": "Al", "second": "Si", "second_percent": 25, "third": "La", "third_percent": 11, "fourth": "Ge", "fourth_percent": 19, "nitrogen": 0}, "nominal_atomic_percent": {"Al": 16.54, "Ge": 6.99, "La": 4.04, "O": 63.24, "Si": 9.19}, "method": "One cell of this glass, which learned potentials quenched from the melt and DFT then relaxed. One cell's values scatter about the glass's. Springs kept the hot anions from pairing. So fast a quench leaves more disorder than a real glass has, and the composition may really crystallise or unmix. VASP then calculated the cells in r²SCAN+rVV10 at one k-point, without spin. A cell counts as relaxed if no force is over 0.15 eV/Å. A learned potential proposes how the ions follow a strain or a field, and directions in which it slides are pinned. That can leave one cell's modulus a fifth too high. The moduli are Voigt's averages, an upper bound. Neighbours are counted within 1.32 times the cation's usual distance to its three nearest anions, and their means are over the cations. The mean bond length averages each kind of bond's median. The formation energy is from the elements' crystals and molecules, whose runs had their own cutoff and k-meshes, with no correction. ε∞ and the Born charges are plain r²SCAN's. The spectrum is VASP's r²SCAN+U, with a U of 3 eV on La's 4f shell, in Dudarev's form. It is of independent electrons on a 2×2×2 mesh, with the empty bands raised by HSE06's shift from r²SCAN+U's levels. Tauc's line is fitted where α is 30,000 to 200,000 per cm, and no gap is given where it ends well below the cells' lowest transitions. The index is at 633 nm, from ε∞ in a finite field, with that spectrum's dispersion.", "check_against_measurements": {"summary": "Against measurements on dense films and bulk glasses of oxides and oxynitrides, this method's mean error, and its root-mean-square error in a change, were: density 1% low and 5% (45 cases); Young's modulus 18% low and 21% (29 cases); index 1% high and 3% (34 cases); dielectric constant κ 3% low and 37% (76 cases); Tauc gap 13% low and 23% (31 cases, and 1 with no value). Over amorphous materials of all sorts, they were 1% high and 2% for 50 bond lengths, and 1% high and 13% for 53 coordination numbers. No formation energy or thermal conductivity was compared. Those cases had no U on La, so the Tauc gap and the index with it haven't been compared with measurements.", "properties": {"density": {"bar": "met", "least_change_taken_as_resolved": "12%"}, "Young's modulus": {"bar": "missed, with an error in a change of 21% (23% among films), against a bar of 11% and 64% for predicting no change", "least_change_taken_as_resolved": "26%"}, "refractive index": {"bar": "missed, with an error in a change of 4.1% among films, against a bar of 3.5% and 19% for predicting no change", "least_change_taken_as_resolved": "7%"}, "dielectric constant κ": {"bar": "missed, with an error in a change of 37% (45% among films), against a bar of 15% and 90% for predicting no change", "least_change_taken_as_resolved": "45%"}, "Tauc gap": {"bar": "missed, with an error in a change of 23%, against a bar of 9% and 39% for predicting no change", "least_change_taken_as_resolved": "26%"}, "mean bond length": {"bar": "missed, with an error in a change of 2.7% among films, against a bar of 2% and 22% for predicting no change", "least_change_taken_as_resolved": "4%"}, "mean coordination number": {"bar": "missed, with an error in a change of 13% (15% among films), against a bar of 10% and 69% for predicting no change", "least_change_taken_as_resolved": "17%"}}}, "atoms_in_the_cell": {"Al": 16, "Ge": 7, "La": 4, "O": 62, "Si": 9}, "density_g_per_cm3": 3.603, "youngs_modulus_gpa": 100.387, "mean_coordination": 4.778, "mean_bond_length_angstrom": 1.895, "formation_energy_ev_per_atom": -2.902, "static_dielectric_constant": 8.812, "refractive_index": 1.676, "tauc_gap_ev": 5.815, "bulk_modulus_gpa": 66.999, "shear_modulus_gpa": 40.146, "electronic_dielectric_constant": 2.764, "hse06_gap_between_levels_at_gamma_ev": 5.602, "failures": [], "structure_from_the_learned_potential": {"cubic_cell_side_angstrom": 10.851, "positions_angstrom": {"Al": [[5.688, 5.308, 2.933], [8.455, 8.0, 5.337], [9.741, 4.813, 5.623], [3.766, 1.562, 7.256], [7.249, 7.8, 7.933], [5.661, 8.484, 10.826], [8.918, 1.285, 1.306], [10.753, 10.148, 1.813], [0.925, 6.374, 2.435], [1.027, 0.666, 8.643], [5.853, 0.161, 2.532], [3.063, 4.156, 9.117], [3.706, 7.335, 2.149], [1.992, 4.597, 4.32], [2.493, 7.107, 5.487], [2.899, 6.641, 10.559]], "Ge": [[8.421, 10.503, 3.9], [2.188, 9.696, 3.884], [5.483, 6.36, 5.856], [6.855, 7.979, 2.319], [8.095, 2.407, 5.043], [0.559, 8.611, 9.783], [2.755, 4.075, 1.72]], "La": [[6.759, 3.161, 7.969], [8.056, 5.253, 0.169], [3.062, 9.187, 7.628], [8.927, 10.793, 7.46]], "O": [[9.162, 1.102, 10.436], [6.966, 1.301, 1.661], [10.207, 5.523, 7.249], [7.578, 5.926, 2.679], [4.788, 0.099, 7.627], [2.941, 3.196, 3.656], [1.268, 4.608, 2.535], [0.116, 1.068, 1.563], [6.89, 7.477, 6.163], [4.078, 2.895, 8.405], [3.728, 5.89, 9.006], [6.841, 1.108, 8.972], [5.406, 7.122, 2.883], [0.437, 9.818, 8.475], [4.556, 1.207, 2.958], [6.096, 4.861, 9.804], [2.351, 0.565, 4.149], [9.048, 9.695, 5.345], [10.492, 7.166, 9.384], [10.46, 1.689, 8.326], [7.07, 9.551, 8.145], [2.839, 5.194, 5.827], [10.044, 6.408, 2.23], [0.185, 2.956, 10.615], [9.025, 10.507, 2.188], [8.136, 6.42, 8.733], [8.575, 3.07, 1.55], [4.186, 7.502, 6.013], [5.787, 7.497, 9.002], [7.517, 1.431, 6.4], [1.619, 0.784, 10.246], [4.333, 7.427, 0.442], [2.479, 2.438, 1.152], [3.404, 8.865, 2.975], [6.725, 10.722, 4.008], [5.688, 5.426, 7.362], [2.163, 8.925, 5.477], [8.448, 3.74, 6.17], [2.053, 7.0, 1.286], [2.282, 0.65, 7.482], [10.809, 9.189, 0.399], [5.975, 9.452, 1.641], [9.188, 1.298, 4.223], [3.899, 5.319, 2.381], [9.438, 4.311, 3.888], [1.5, 6.868, 6.959], [5.207, 9.912, 9.937], [6.136, 4.044, 1.708], [5.701, 5.165, 4.682], [7.129, 7.547, 0.596], [0.64, 4.412, 5.559], [2.21, 8.046, 9.625], [1.637, 4.325, 8.16], [4.095, 1.933, 5.605], [9.079, 8.035, 7.199], [7.988, 8.435, 3.564], [6.934, 2.892, 3.832], [9.249, 6.493, 4.857], [2.751, 4.748, 10.838], [1.779, 6.524, 3.982], [0.639, 9.396, 3.156], [8.715, 3.544, 9.38]], "Si": [[1.13, 1.825, 0.514], [9.614, 6.741, 8.097], [7.087, 2.851, 2.219], [5.955, 10.659, 8.733], [3.542, 1.705, 4.102], [9.058, 5.765, 3.348], [1.427, 5.219, 6.854], [5.344, 5.93, 8.885], [9.798, 2.394, 9.681]]}}, "structure_relaxed_by_dft": {"cubic_cell_side_angstrom": 10.809, "positions_angstrom": {"Al": [[5.656, 5.299, 2.917], [8.446, 7.967, 5.317], [9.695, 4.763, 5.596], [3.776, 1.559, 7.22], [7.24, 7.781, 7.903], [5.64, 8.458, 10.768], [8.872, 1.287, 1.296], [10.691, 10.101, 1.808], [0.901, 6.368, 2.421], [1.053, 0.659, 8.612], [5.807, 0.157, 2.508], [3.057, 4.128, 9.093], [3.687, 7.324, 2.148], [1.96, 4.591, 4.3], [2.454, 7.086, 5.485], [2.893, 6.608, 10.526]], "Ge": [[8.376, 10.442, 3.868], [2.147, 9.672, 3.886], [5.464, 6.343, 5.827], [6.833, 7.96, 2.299], [8.036, 2.375, 5.017], [0.565, 8.568, 9.754], [2.755, 4.058, 1.737]], "La": [[6.759, 3.162, 7.979], [8.081, 5.261, 0.172], [3.115, 9.143, 7.614], [8.939, 10.743, 7.44]], "O": [[9.151, 1.117, 10.387], [6.925, 1.292, 1.636], [10.176, 5.467, 7.223], [7.526, 5.888, 2.666], [4.822, 0.117, 7.561], [2.938, 3.213, 3.628], [1.247, 4.603, 2.521], [0.115, 1.058, 1.569], [6.869, 7.468, 6.136], [4.087, 2.885, 8.375], [3.716, 5.862, 8.973], [6.825, 1.123, 8.989], [5.386, 7.119, 2.892], [0.431, 9.782, 8.451], [4.514, 1.201, 2.925], [6.095, 4.863, 9.787], [2.293, 0.594, 4.116], [9.025, 9.662, 5.326], [10.477, 7.099, 9.365], [10.461, 1.699, 8.283], [7.082, 9.524, 8.15], [2.811, 5.19, 5.806], [9.98, 6.368, 2.197], [0.229, 2.958, 10.582], [8.966, 10.458, 2.146], [8.115, 6.398, 8.702], [8.521, 3.074, 1.535], [4.157, 7.479, 5.993], [5.763, 7.485, 8.952], [7.5, 1.391, 6.389], [1.627, 0.755, 10.221], [4.327, 7.391, 0.443], [2.496, 2.414, 1.166], [3.372, 8.855, 2.964], [6.673, 10.667, 3.984], [5.678, 5.407, 7.333], [2.139, 8.905, 5.48], [8.383, 3.721, 6.141], [2.039, 6.984, 1.278], [2.311, 0.63, 7.46], [10.736, 9.122, 0.407], [5.947, 9.421, 1.61], [9.132, 1.292, 4.156], [3.87, 5.341, 2.393], [9.401, 4.264, 3.862], [1.468, 6.841, 6.961], [5.148, 9.869, 9.868], [6.054, 4.026, 1.694], [5.682, 5.136, 4.662], [7.12, 7.527, 0.573], [0.629, 4.361, 5.538], [2.223, 8.022, 9.594], [1.627, 4.278, 8.141], [4.072, 1.932, 5.568], [9.074, 7.996, 7.168], [7.979, 8.402, 3.544], [6.871, 2.876, 3.812], [9.203, 6.442, 4.836], [2.752, 4.723, 10.808], [1.728, 6.517, 3.978], [0.593, 9.35, 3.166], [8.731, 3.568, 9.34]], "Si": [[1.147, 1.805, 0.531], [9.601, 6.699, 8.067], [7.023, 2.845, 2.196], [5.951, 10.635, 8.705], [3.51, 1.708, 4.072], [9.009, 5.717, 3.327], [1.393, 5.186, 6.844], [5.332, 5.913, 8.855], [9.804, 2.405, 9.639]]}}, "run_times": ["melt and quench on the learned potential PET-MAD-S 1.6 (with VASP's single points, to correct its pressure), 6 runs (98 to 103 atoms): 5,322 to 7,241 s each on 4 vCPUs (AMD EPYC).", "r²SCAN+rVV10 relaxation in VASP, 6 runs (98 to 103 atoms): 475 to 1,817 s each on 16 vCPUs (AMD EPYC, Intel Xeon).", "r²SCAN response to a field in VASP, 4 runs (98 to 103 atoms): 1,982 to 2,247 s each on 16 vCPUs (AMD EPYC, Intel Xeon).", "r²SCAN+rVV10 force constants in VASP, 4 runs (98 to 103 atoms): 1,220 to 1,776 s each on 16 vCPUs (AMD EPYC, Intel Xeon).", "r²SCAN+rVV10 elastic constants in VASP, with no result: 2,482 s on 16 vCPUs (AMD EPYC).", "HSE06 levels in VASP, 4 runs (98 to 103 atoms): 192 to 318 s each on 16 vCPUs (AMD EPYC, Intel Xeon).", "r²SCAN+rVV10 elastic constants in VASP, 5 runs (98 to 103 atoms): 1,840 to 2,942 s each on 16 vCPUs (AMD EPYC, Intel Xeon).", "r²SCAN+U levels in VASP, 4 runs (98 to 103 atoms): 163 to 205 s each on 4 vCPUs (AMD EPYC).", "r²SCAN+U optical spectrum in VASP, 4 runs (98 to 103 atoms): 500 to 976 s each on 16 vCPUs (AMD EPYC, Intel Xeon)."]}